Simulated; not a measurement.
{"formula": "Ga2S3", "space_group": "Imm2", "property": "point defect", "of": {"defect": "interstitial Ga"}, "method": {"name": "DD-RSH-CAM supercell at one k-point, with the atoms held where r²SCAN left them after a search in PBEsol, and corrected for its size", "program": "VASP 6.6.1, with our DFT code for the band gap and the permittivities, and pydefect 0.10.1 for the correction"}, "notes": ["Charges from +3 to −3 were calculated, in a supercell of 50 atoms whose images lie 11.1 Å apart. There, at one mean-value k-point, away from Γ, VASP relaxed 22 defect structures with PBEsol, and then, with r²SCAN, the best at each charge that the defect held. A relaxation stops, often at its first step in the second functional, once it is predicted to gain under 4 meV more in the first or 8 meV in the second, and that gain is counted. One that runs out of steps may have up to 50 meV left. The size correction (after Kumagai and Oba) uses a static permittivity of 7.8 to 11.1 by axis.", "Only its likeliest places were calculated, so a lower one may have been missed. Only the nearest neighbours are listed, so longer bonds may be left out.", "The remaining notes are on the crystal's structure and ground state.", "The gap in r²SCAN is typically 20 to 30% too narrow, by our tests."], "caution": "Some of these results are doubtful; see the notes after them.", "structure": {"cell": {"a": 3.677, "b": 11.139, "c": 5.365}, "sites": [["Ga", "4d", 0, 0.1592, 0], ["S", "2a", 0, 0, 0.2434], ["S", "4d", 0, 0.3337, 0.236]], "relaxed_in": "r²SCAN", "starting_structure": "a calculated one from the Alexandria database"}, "values": {"host_band_gap_eV": 3.15, "stable_charges": [3, 1, -1, -3], "transition_levels": [{"charges": "+3/+1", "above_valence_band_eV": 1.51, "below_conduction_band_eV": 1.64}, {"charges": "+1/-1", "above_valence_band_eV": 2.39, "below_conduction_band_eV": 0.76}, {"charges": "-1/-3", "above_valence_band_eV": 2.87, "below_conduction_band_eV": 0.28}]}, "ground_state": {"method": "r²SCAN", "program": "our DFT code", "energy_above_hull_meV_per_atom": 0, "magnetic_order": "none"}, "notes_on_the_results": {"notes": ["VASP then ran DD-RSH-CAM on seven of the defect's structures and on the perfect cell, with the atoms held. Those are the states that were stable in r²SCAN or might become so, and the hybrid hasn't tested any other charge. The valence-band top is the perfect cell's highest level, moved by r²SCAN's step from its k-point to the true top, and the gap of 3.1 eV is DD-RSH-CAM's by our DFT code. DD-RSH-CAM's share of exact exchange falls from 100% at short range to 18% at long range, which is the inverse of the crystal's electronic permittivity, and is half way between at 0.4 Å.", "As the Fermi level rises through the gap, the defect's charge goes from +3 to +1, then −1, then −3. (+3/+1) lies 1.51 eV above the valence-band top and 1.64 eV below the conduction-band bottom. It takes more than one electron at once (negative U), and there the charge +2 lies 0.20 eV higher. (+1/−1) lies 2.39 eV above the valence-band top and 0.76 eV below the conduction-band bottom. It takes more than one electron at once (negative U), and there the charge 0 lies 0.34 eV higher. (−1/−3) lies 2.87 eV above the valence-band top and 0.28 eV below the conduction-band bottom. It takes more than one electron at once (negative U), and there the charge −2 lies 0.53 eV higher.", "Counting from the valence-band top, the study from r²SCAN's energies, in HSE06's gap of 2.6 eV, has (+3/+1) at 1.08 eV; (+1/−1) at 1.95 eV; (−1/−3) at 2.43 eV. That puts (+3/+1) 1.50 eV, (+1/−1) 0.63 eV and (−1/−3) 0.15 eV below HSE06's conduction-band bottom.", "At a charge of +3, it has 4 S at 2.28 to 2.36 Å. At a charge of +1, it has 3 S at 2.34 to 2.46 Å and 1 Ga at 2.51 Å. At a charge of −1, it has 4 S at 2.46 to 2.96 Å and 1 Ga at 2.67 Å, and one Ga atom has moved 1.5 Å off its site. At a charge of −3, it has 4 S at 2.50 to 3.02 Å and 2 Ga at 2.86 to 2.92 Å, and 2 Ga atoms have moved 1.1 to 1.2 Å off their sites.", "That near the conduction-band bottom, and at so high a charge, (−1/−3) may not lie in the gap at all, given the error of the correction for the cell's size.", "Another form of this crystal is 3 meV per atom lower, so this one may be unstable to a distortion that this supercell can't hold."], "on_the_method": {"known_error": "This sort of defect wasn't checked systematically, but donors' levels deeper than 0.1 eV were 0.4 eV from measured ones on average, and anion vacancies' 0.2 eV."}}, "run_times": {"this_property": ["Our DFT code, r²SCAN DFPT permittivity and Born charges with their ground state (5 atoms, 128 k-points, further k-points of its own for the field's response): 54 s on 4 vCPUs (AMD EPYC).", "Our DFT code, RPA@r²SCAN dielectric matrix at one q-point with its ground state (5 atoms, 9 k-points, 986 empty bands, 150 eV screening cutoff): 23 s on 16 vCPUs (Intel Xeon).", "Our DFT code, DD-RSH-CAM single point (5 atoms, 72 k-points): 19 s on 16 vCPUs (Intel Xeon).", "Our DFT code, DD-RSH-CAM's screened stand-in single point with band energies (5 atoms, 72 k-points, bands at 2 k-points): 37 s on 16 vCPUs (Intel Xeon).", "Our DFT code, r²SCAN single point (5 atoms, 72 k-points): 5 s on 4 vCPUs (AMD EPYC).", "Our DFT code, HSE06 single point with band energies (5 atoms, 72 k-points, bands at 2 k-points): 21 s on 16 vCPUs (AMD EPYC).", "Our DFT code, r²SCAN single point with band energies (5 atoms, 243 k-points, bands at 4 k-points): 7 s on 4 vCPUs (AMD EPYC).", "Our DFT code, r²SCAN DFPT Γ-point phonons, permittivity and Born charges with their ground state (5 atoms, 128 k-points, further k-points of its own for the field's response): 19 s on 16 vCPUs (AMD EPYC).", "pydefect, finite-size charge corrections, 31 runs: 1 to 4 s each on 4 vCPUs, summing to 69 s.", "Its runs, timed or not, include those on the perfect crystal, and the semilocal search for the defect's structures."]}}